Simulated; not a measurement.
{"formula": "In2AlAs3", "space_group": "I-4m2", "property": "band gap under pressure", "method": {"name": "r²SCAN+rVV10, from cells of slightly less and more volume with the shape and atoms relaxed, at 0 K", "program": "dft", "known_error": "In our tests of r²SCAN on nine mostly stiff crystals without moments, the gap's dE/d ln V was on average 1.0 eV from the measured one and its dE/dP 7 meV per GPa, though a soft crystal's error per GPa can be many times that."}, "caution": "The crystal's structure or ground state is in some doubt; see the notes after the results.", "values": {"gap_slope_with_pressure_meV_per_GPa": 93.2, "gap_slope_with_log_volume_eV": -6.12, "least_direct_gap_slope_with_log_volume_eV": -6.12, "hydrostatic_bulk_modulus_GPa": 65.7}, "structure": {"cell": {"a": 4.196, "c": 17.837}, "sites": [["In", "4e", 0, 0, 0.3374], ["Al", "2a", 0, 0, 0], ["As", "2c", 0, 0.5, 0.25], ["As", "4f", 0, 0.5, 0.5742]], "relaxed_in": "r²SCAN+rVV10", "starting_structure": "a calculated one, made by putting other elements into a structure from the Materials Project or the Crystallography Open Database and relaxing it with the learned potential PET-OMat"}, "ground_state": {"method": "r²SCAN+rVV10", "program": "dft", "energy_above_hull_meV_per_atom": 13, "band_gap_eV": 0.83, "magnetic_order": "none"}, "notes_on_the_results": {"notes": ["With 2% less and more volume (steps of 0.02 in ln V), and the shape and atoms relaxed, the pressure changes by +1.37 and −1.25 GPa, which is a bulk modulus of 65.7 GPa. Each 1% of volume changes a by 0.33% and c by 0.34%.", "The r²SCAN+rVV10 gap changes by +123 meV when squeezed and by −122 meV when stretched, so dE/d ln V is −6.12 eV and dE/dP is 93.2 meV per GPa.", "The gap stays direct, so the least direct gap has nearly the same slope.", "The remaining notes are on the crystal's structure and ground state.", "At its size, the gap in r²SCAN+rVV10 is typically 20 to 40% too narrow, by our tests, and can be under half the real one."]}, "run_times": {"this_property": ["r²SCAN+rVV10 relaxation in a fixed cell, 5 runs (6 atoms, 243 k-points): from 13 s (1 step) to 32 s (4 steps) on 4 vCPUs (AMD EPYC), summing to 1.8 min.", "r²SCAN+rVV10 single point with band energies, 3 runs (6 atoms, 144 k-points, bands at 39 k-points): 11 to 15 s each on 4 vCPUs (AMD EPYC), summing to 40 s.", "Together these used 9.8 vCPU-minutes."]}}